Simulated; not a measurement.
{"material": "HfO2, as a (011) film at -1% biaxial strain", "wanted": "its permittivity, stiffness and piezoelectric constants", "series": ["HfO2, in a cell of 32 formula units, as a film at -1% strain: the film's plane changes", "Fluorite oxides, in a cell of 32 formula units, as a (011) film at -1% strain: the host changes", "HfO2, in a cell of 32 formula units, as a (011) film: the strain changes"], "method": "Plane-wave PAW DFT in our DFT code, at 0 K, in a neutral periodic cell of 32 formula units, Hf32O64, with a smooth cutoff centred at 570 eV (510 in HSE06). Structures were searched with the learned potential PET-MAD, and relaxed on the forces of r²SCAN+rVV10. The film is a bulk cell with no surfaces, whose plane is held at this strain from the same composition's stress-free polar phase (positive is tensile). It can stretch and shear out of that plane. The other phases are clamped to that plane, each in the lowest of the orientations that fit it best. One that wasn't found may last in an orientation that fits less well. Values in r²SCAN, PBEsol and LDA are each relaxed again in that functional, on its own lattice. Gaps are between the last filled and the first empty level on four k-points that include Γ, after a search for lower electronic states, and HSE06's are on the r²SCAN+rVV10 structures. Optical permittivities and Born charges are by perturbation theory, on k-points that our DFT code refines. The ions' harmonic response, the stiffness and the Berry phases are by finite differences on the k-point (¼, ¼, ¼).", "definitions": "Permittivities are relative and at fixed strain, stiffnesses are at fixed field, and piezoelectric constants are the proper ones. All are those of one domain, with no part from moving walls, hopping defects or a change of phase. Axes 1, 2 and 3 are x, y and z, which lie along or near each cell's a, b and c. In the polar phase a is the long axis, and c points along the polarisation as counted from the fluorite structure. The tetragonal phase has a cell like the fluorite's, and its fourfold axis is that of its largest shift, which is usually a. d33f is along the normal of the film, with the plane across it clamped. A mean is a third of the trace. Stiffnesses are the slopes of the stress in the strained state, and C13 is that of σ3. The effective polar frequency is that at which one vibration with all the Born charges' strength would give the ions' part of the permittivity. The shifts are means along axis 3, for a field or a strain along it, and linearity is tested only there. Coordinations are Hoppe's effective ones.", "known_errors": ["Mean errors of r²SCAN+rVV10 against measurements at room temperature, with marks that were set beforehand: monoclinic and polar fluorites' static permittivity, 17% on 4 values (mark 25%); bulk yttria-stabilised zirconia's static permittivity, 21% on 4 values (mark 20%) and 44% on 1 change with doping, which misses; doped tetragonal and cubic films' static permittivity, 41% on 6 values (mark 25%), which misses; yttria-stabilised zirconia's optical permittivity, 9% on 1 value (mark 10%).", "For HfO2 and its alloys alone, the sizes were off by these amounts: static permittivity −31 to +145% (8 values).", "For ZrO2 and its alloys alone, the sizes were off by these amounts: static permittivity −11 to +27% (6 values); optical permittivity +9% (1 value).", "Laboratories differ by up to about half on these permittivities. Stiffnesses, piezoelectric constants, strained films and uncompensated vacancies weren't checked against measurements.", "Against denser k-meshes, in one or two doped cells, the semilocal permittivities, stiffnesses and e33 moved by 0.2% at most, and the shears' e by under 2%, but the one k-point splits tetragonal HfO2's two equal principal values by up to 6%.", "In 16 polar cells VASP, along our DFT code's patterns of shifts, differed on average by 2.9% in the ions' part of ε33, 3.7% in e33 and 0.6% in C33.", "In 3 doped hafnias, the standard deviation between two or three quasi-random arrangements was 0 to 2% in the monoclinic phase's mean static permittivity, 1 to 5% in the polar one's, 18 to 39% in the tetragonal one's and 7 to 43% in e33.", "In 5 doped zirconias, the standard deviation between two or three quasi-random arrangements was 0 to 1% in the monoclinic phase's mean static permittivity, 1 to 10% in the polar one's, 2 to 7% in the tetragonal one's and 3 to 32% in e33."], "doubts": ["Some of these results are doubtful; see the notes after them."], "phases": {"polar orthorhombic (Pca2₁)": {"mean_static_permittivity": {"r²SCAN+rVV10": 20.3, "r²SCAN": 20.9, "PBEsol": 21.6, "LDA": 20.5}, "static_permittivity_normal_to_the_film": {"r²SCAN+rVV10": 21.8, "r²SCAN": 22.5, "PBEsol": 23.1, "LDA": 21.9}, "static_permittivity_11_22_33": {"r²SCAN+rVV10": [18.0, 22.3, 20.6], "r²SCAN": [18.5, 23.1, 21.1], "PBEsol": [19.2, 24.1, 21.4], "LDA": [18.3, 23.0, 20.3]}, "mean_optical_permittivity": {"r²SCAN+rVV10": 4.74, "r²SCAN": 4.72, "PBEsol": 5.14, "LDA": 5.16}, "e33_C_per_m2": {"r²SCAN+rVV10": -1.39, "r²SCAN": -1.23, "PBEsol": -1.32, "LDA": -1.5}, "e31_C_per_m2": {"r²SCAN+rVV10": -1.22, "r²SCAN": -1.39, "PBEsol": -1.2, "LDA": -1.02}, "e32_C_per_m2": {"r²SCAN+rVV10": -1.35, "r²SCAN": -1.33, "PBEsol": -1.3, "LDA": -1.29}, "e15_C_per_m2": {"r²SCAN+rVV10": -0.12, "r²SCAN": -0.16, "PBEsol": -0.12, "LDA": -0.08}, "e24_C_per_m2": {"r²SCAN+rVV10": 0.7, "r²SCAN": 0.7, "PBEsol": 0.75, "LDA": 0.77}, "d33f_pm_per_V": {"r²SCAN+rVV10": -1.02, "r²SCAN": -0.85, "PBEsol": -0.86, "LDA": -0.94}, "C11_C22_C33_GPa": {"r²SCAN+rVV10": [448, 436, 417], "r²SCAN": [431, 435, 421], "PBEsol": [427, 416, 399], "LDA": [460, 436, 411]}, "C23_C13_C12_GPa": {"r²SCAN+rVV10": [144, 136, 178], "r²SCAN": [143, 130, 169], "PBEsol": [140, 134, 172], "LDA": [149, 149, 190]}, "C44_C55_C66_GPa": {"r²SCAN+rVV10": [100, 106, 149], "r²SCAN": [98, 101, 144], "PBEsol": [92, 99, 140], "LDA": [97, 107, 151]}, "gap_eV": {"r²SCAN+rVV10": 4.99, "r²SCAN": 4.99, "PBEsol": 4.39, "LDA": 4.39, "HSE06": 6.16}, "lattice_constants_A": {"r²SCAN+rVV10": [5.179, 5.02, 5.037], "r²SCAN": [5.194, 5.03, 5.052], "PBEsol": [5.176, 5.019, 5.036], "LDA": [5.131, 4.979, 4.991]}, "what_explains_them_in_r²SCAN+rVV10": {"angles_deg": [88.9, 90.0, 90.0], "volume_per_cation_site_A3": 32.73, "density_g_per_cm3": 10.68, "by_element": {"Hf": {"coordination": 6.8, "bond_A": 2.126, "bader_charge_e": 2.73, "mean_born_charge_e": 5.21, "shift_against_O_pm_per_MV_per_cm": 0.63, "shift_against_O_pm_per_percent_of_strain": -1.02}, "O": {"coordination": 3.4, "bond_A": 2.124, "bader_charge_e": -1.37, "mean_born_charge_e": -2.6}}, "mean_stress_in_the_plane_GPa": -4.1, "anions'_mean_polar_shift_A": 0.293, "effective_polar_frequency_per_cm": 320, "ions'_part_of_the_permittivity_33": {"linear": 15.9, "between fields of ±1 MV/cm": 15.9}, "with_the_ions_clamped": {"e33_C_per_m2": 0.63, "C33_GPa": 466}, "ions'_part_of_e33_C_per_m2": {"linear": -2.02, "between strains of ±0.5%": -2.02}}}, "tetragonal (P4₂/nmc)": {"orientation": "It has its fourfold axis in the film's plane.", "mean_static_permittivity": {"r²SCAN+rVV10": 24.8, "r²SCAN": 25.6, "PBEsol": 26.1, "LDA": 25.0}, "static_permittivity_normal_to_the_film": {"r²SCAN+rVV10": 25.7, "r²SCAN": 25.6, "PBEsol": 26.5, "LDA": 26.6}, "static_permittivity's_principal_values": {"r²SCAN+rVV10": [17.9, 25.7, 30.7], "r²SCAN": [18.1, 25.6, 33.0], "PBEsol": [19.2, 26.5, 32.7], "LDA": [18.8, 26.6, 29.8]}, "mean_optical_permittivity": {"r²SCAN+rVV10": 4.72, "r²SCAN": 4.7, "PBEsol": 5.12, "LDA": 5.13}, "gap_eV": {"r²SCAN+rVV10": 4.63, "r²SCAN": 4.66, "PBEsol": 4.05, "LDA": 4.02, "HSE06": 5.79}, "lattice_constants_A": {"r²SCAN+rVV10": [5.179, 5.094, 5.094], "r²SCAN": [5.194, 5.104, 5.104], "PBEsol": [5.176, 5.093, 5.093], "LDA": [5.131, 5.053, 5.052]}, "share_of_Hf_and_Zr_with_eight_bonds_of_those_that_vacancies_allow": {"r²SCAN+rVV10": 0.0, "r²SCAN": 0.0, "PBEsol": 0.0, "LDA": 0.0}, "what_explains_them_in_r²SCAN+rVV10": {"angles_deg": [87.5, 90.0, 90.0], "volume_per_cation_site_A3": 33.56, "density_g_per_cm3": 10.416, "by_element": {"Hf": {"coordination": 6.4, "bond_A": 2.128, "bader_charge_e": 2.74, "mean_born_charge_e": 5.19, "shift_against_O_pm_per_MV_per_cm": 0.96}, "O": {"coordination": 3.2, "bond_A": 2.129, "bader_charge_e": -1.37, "mean_born_charge_e": -2.59}}, "mean_stress_in_the_plane_GPa": 3.5, "anions'_mean_tetragonal_shift_along_a_b_c_A": [0.32, 0.0, 0.0], "effective_polar_frequency_per_cm": 276, "ions'_part_of_the_permittivity_33": {"linear": 23.4, "between fields of ±1 MV/cm": 23.5}}}, "monoclinic (P2₁/c)": {"orientation": "It has its long axis (when stress-free) at about 45° to the film's normal, its twofold axis in the film's plane and the normal within its acute angle.", "mean_static_permittivity": {"r²SCAN+rVV10": 20.7, "r²SCAN": 21.7, "PBEsol": 21.8, "LDA": 20.3}, "static_permittivity_normal_to_the_film": {"r²SCAN+rVV10": 17.4, "r²SCAN": 17.9, "PBEsol": 18.5, "LDA": 17.5}, "static_permittivity's_principal_values": {"r²SCAN+rVV10": [15.2, 21.5, 25.5], "r²SCAN": [15.6, 22.6, 26.9], "PBEsol": [16.1, 22.5, 26.8], "LDA": [15.3, 20.9, 24.8]}, "mean_optical_permittivity": {"r²SCAN+rVV10": 4.57, "r²SCAN": 4.54, "PBEsol": 4.95, "LDA": 4.97}, "gap_eV": {"r²SCAN+rVV10": 4.83, "r²SCAN": 4.86, "PBEsol": 4.23, "LDA": 4.19, "HSE06": 5.96}, "lattice_constants_A": {"r²SCAN+rVV10": [5.179, 5.097, 5.375], "r²SCAN": [5.194, 5.108, 5.391], "PBEsol": [5.176, 5.097, 5.374], "LDA": [5.131, 5.057, 5.323]}, "what_explains_them_in_r²SCAN+rVV10": {"angles_deg": [84.5, 90.0, 90.0], "volume_per_cation_site_A3": 35.3, "density_g_per_cm3": 9.901, "by_element": {"Hf": {"coordination": 6.4, "bond_A": 2.131, "bader_charge_e": 2.73, "mean_born_charge_e": 5.17, "shift_against_O_pm_per_MV_per_cm": 0.48}, "O": {"coordination": 3.3, "bond_A": 2.134, "bader_charge_e": -1.37, "mean_born_charge_e": -2.58}}, "mean_stress_in_the_plane_GPa": 8.0, "effective_polar_frequency_per_cm": 305, "ions'_part_of_the_permittivity_33": {"linear": 11.8, "between fields of ±1 MV/cm": 11.8}}}}, "changes": {"from": "HfO2, as a (011) film at 0% biaxial strain", "the polar phase's static permittivity normal to the film": {"r²SCAN+rVV10": -0.3, "r²SCAN": -0.3, "PBEsol": -0.3, "LDA": -0.2, "methods_agree_on_the_sign": "too close to tell"}, "the polar phase's e33, in C/m²": {"r²SCAN+rVV10": 0.01, "r²SCAN": 0.05, "PBEsol": 0.02, "LDA": -0.03, "methods_agree_on_the_sign": "no"}, "the polar phase's d33 with its plane clamped, in pm/V": {"r²SCAN+rVV10": 0.43, "r²SCAN": 0.52, "PBEsol": 0.47, "LDA": 0.37, "methods_agree_on_the_sign": "yes"}, "the tetragonal phase's static permittivity normal to the film, with its fourfold axis in the film's plane": {"r²SCAN+rVV10": -142.5, "r²SCAN": -282.8, "PBEsol": -159.7, "LDA": -78.4, "methods_agree_on_the_sign": "yes"}, "the monoclinic phase's static permittivity normal to the film, with its long axis (when stress-free) at about 45° to the film's normal, its twofold axis in the film's plane and the normal within its acute angle": {"r²SCAN+rVV10": -0.9, "r²SCAN": -1.2, "PBEsol": -0.9, "LDA": -0.7, "methods_agree_on_the_sign": "yes"}}, "r²SCAN+rVV10_structure_of_the_polar_phase": {"cell_A": [[10.357, 0.0, 0.0], [0.0, 10.039, 0.087], [0.0, 0.102, 10.073]], "fractional_positions": {"Hf": "0.9842 0.9911 0.9996; 0.9842 0.9911 0.4996; 0.0164 0.7589 0.7505; 0.0164 0.7589 0.2505; 0.9842 0.4911 0.9996; 0.9842 0.4911 0.4996; 0.0164 0.2589 0.7505; 0.0164 0.2589 0.2505; 0.7658 0.9911 0.7496; 0.7658 0.9911 0.2496; 0.7336 0.7588 0.0005; 0.7336 0.7588 0.5005; 0.7658 0.4911 0.7496; 0.7658 0.4911 0.2496; 0.7336 0.2588 0.0005; 0.7336 0.2588 0.5005; 0.4842 0.9911 0.9996; 0.4842 0.9911 0.4996; 0.5164 0.7589 0.7505; 0.5164 0.7589 0.2505; 0.4842 0.4911 0.9996; 0.4842 0.4911 0.4996; 0.5164 0.2589 0.7505; 0.5164 0.2589 0.2505; 0.2658 0.9911 0.7496; 0.2658 0.9911 0.2496; 0.2336 0.7588 0.0005; 0.2336 0.7588 0.5005; 0.2658 0.4911 0.7496; 0.2658 0.4911 0.2496; 0.2336 0.2588 0.0005; 0.2336 0.2588 0.5005", "O": "0.8686 0.8535 0.8747; 0.8814 0.8535 0.6247; 0.8686 0.8535 0.3747; 0.8814 0.8535 0.1247; 0.9346 0.5873 0.8167; 0.8154 0.5874 0.5667; 0.9346 0.5873 0.3167; 0.8154 0.5874 0.0667; 0.8686 0.3535 0.8747; 0.8814 0.3535 0.6247; 0.8686 0.3535 0.3747; 0.8814 0.3535 0.1247; 0.9346 0.0874 0.8167; 0.8154 0.0874 0.5667; 0.9346 0.0874 0.3167; 0.8154 0.0874 0.0667; 0.6180 0.8951 0.8744; 0.6320 0.8951 0.6244; 0.6180 0.8951 0.3744; 0.6320 0.8951 0.1244; 0.6853 0.6612 0.8179; 0.5646 0.6612 0.5680; 0.6853 0.6612 0.3179; 0.5646 0.6612 0.0680; 0.6180 0.3951 0.8744; 0.6320 0.3951 0.6244; 0.6180 0.3951 0.3744; 0.6320 0.3951 0.1244; 0.6853 0.1612 0.8179; 0.5646 0.1612 0.5680; 0.6853 0.1612 0.3179; 0.5646 0.1612 0.0680; 0.3686 0.8535 0.8747; 0.3814 0.8535 0.6247; 0.3686 0.8535 0.3747; 0.3814 0.8535 0.1247; 0.4346 0.5874 0.8167; 0.3154 0.5874 0.5667; 0.4346 0.5873 0.3167; 0.3154 0.5874 0.0667; 0.3686 0.3535 0.8747; 0.3814 0.3535 0.6247; 0.3686 0.3535 0.3747; 0.3814 0.3535 0.1247; 0.4346 0.0874 0.8167; 0.3154 0.0874 0.5667; 0.4346 0.0873 0.3167; 0.3154 0.0874 0.0667; 0.1180 0.8951 0.8744; 0.1320 0.8951 0.6244; 0.1180 0.8951 0.3744; 0.1320 0.8951 0.1244; 0.1853 0.6612 0.8179; 0.0646 0.6612 0.5680; 0.1853 0.6612 0.3179; 0.0646 0.6612 0.0680; 0.1180 0.3951 0.8744; 0.1320 0.3951 0.6244; 0.1180 0.3951 0.3744; 0.1320 0.3951 0.1244; 0.1853 0.1612 0.8179; 0.0646 0.1612 0.5680; 0.1853 0.1612 0.3179; 0.0646 0.1612 0.0680"}}, "notes_on_the_results": {"doubts": ["In every method the tetragonal cell has distorted with the cell's own period, and only 0% of the Hf and Zr that could have eight bonds keep them. That can halve its permittivity."]}, "run_times": ["one phase's search with PET-MAD, and its r²SCAN+rVV10 relaxations in our DFT code, 3 runs (96 atoms): 83 to 106 s each on 4 vCPUs (AMD EPYC).", "one phase's r²SCAN+rVV10 relaxations in our DFT code as a clamped film, with starts and steps from PET-MAD, 3 runs (96 atoms): 140 to 319 s each on 8 vCPUs (AMD EPYC, Intel Xeon).", "r²SCAN+rVV10 relaxations and responses to fields and strains, for 3 phases, in our DFT code (96 atoms): 3,198 s on 16 vCPUs (AMD EPYC).", "the phases relaxed again in r²SCAN, in our DFT code, with steps from PET-MAD (96 atoms): 791 s on 8 vCPUs (Intel Xeon).", "r²SCAN relaxations and responses to fields and strains, for 3 phases, in our DFT code (96 atoms): 5,696 s on 16 vCPUs (Intel Xeon).", "the phases relaxed again in PBEsol, in our DFT code, with steps from PET-MAD (96 atoms): 437 s on 8 vCPUs (Intel Xeon).", "PBEsol relaxations and responses to fields and strains, for 3 phases, in our DFT code (96 atoms): 2,068 s on 16 vCPUs (AMD EPYC).", "the phases relaxed again in LDA, in our DFT code, with steps from PET-MAD (96 atoms): 642 s on 8 vCPUs (Intel Xeon).", "LDA relaxations and responses to fields and strains, for 3 phases, in our DFT code (96 atoms): 2,132 s on 16 vCPUs (AMD EPYC).", "HSE06 single points in our DFT code, with a search for lower electronic states (96 atoms): 1,490 s on 16 vCPUs (Intel Xeon)."]}